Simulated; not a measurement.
{"formula": "V3Cr3Ga2", "space_group": "R32", "property": "band gap", "method": {"name": "HSE06, without phonons or spin–orbit coupling", "program": "dft", "known_error": "In our tests HSE06 closed several narrow gaps, of up to 0.3 eV, and an optical one of 0.75 eV. A zero can also be false where the real crystal has a lower symmetry."}, "notes": ["The remaining notes are on the crystal's structure and ground state.", "r²SCAN puts the magnetic metals Cr, Fe and Co too low in energy beside many of their compounds, so one that has been made can seem unstable, most of all where that element is among its competing phases.", "r²SCAN can give a metal moments that are too large, or that the real one lacks, and can choose the wrong order.", "r²SCAN's large moments on V made several metals' volumes over 5% too large in our tests."], "values": {"band_gap_eV": 0.0}, "structure": {"cell": {"a": 6.796, "c": 8.357}, "sites": [["V", "9d", 0.7463, 0, 0], ["Cr", "9e", 0.2607, 0, 0.5], ["Ga", "6c", 0, 0, 0.2554]], "relaxed_in": "r²SCAN", "starting_structure": "a calculated one from the Open Quantum Materials Database"}, "ground_state": {"method": "r²SCAN", "program": "dft", "energy_above_hull_meV_per_atom": 42, "band_gap_eV": 0.0, "magnetic_order": "ferrimagnetic"}, "notes_on_the_results": {"notes": ["Neither spin has a gap at the Fermi level in HSE06."]}, "run_times": {"this_property": ["HSE06 single point with band energies (8 atoms, 128 k-points, bands at 4 k-points, spin-polarised): 6.5 min on 16 vCPUs (AMD EPYC).", "HSE06 single point (8 atoms, 128 k-points, spin-polarised): 81 s on 16 vCPUs (AMD EPYC).", "Together these used 2.1 vCPU-hours."]}}